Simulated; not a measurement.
{"formula": "CsIn2PuI6", "space_group": "P1", "property": "relaxed structure and formation energy", "method": {"name": "r²SCAN+U (U = 1 eV on Pu)", "program": "dft", "known_error": "On 18 oxides and halides of Np and Pu in our tests, each left out of the fit of its elements' energies, it missed measured formation enthalpies by 0.04 eV per atom on average, but, partly against estimated enthalpies, it put some halides 0.05 to 0.27 too low."}, "notes": ["A learned potential took the relaxation's first steps, and DFT finished it. No distortion of lower symmetry was looked for, except any that an order of spins or orbitals brings, so the crystal may be unstable against one.", "The values with spin–orbit coupling rest on a further run, with no atom moved and the spins started along c. All the others leave it out.", "The hull is built from a list of measured and predicted phases of these elements, in the same method. Most of those were relaxed by a learned potential and then loosely by DFT, which in a few left the potential's cell as it was.", "The energies of the metals with a U, and of O₂, F₂ and Cl₂, each have a shift that is fitted to measured formation enthalpies.", "The density takes Pu's mass number as 244.", "A label such as In1 counts that element's sites, in the structure's order.", "The formation energy is relative to bcc Cs, tetragonal In, Pu's fitted energy and solid I₂.", "Our list of phases has no other structure of this formula, so none was compared.", "The moments on plutonium are the spins alone, without the orbital moment, which opposes the spin and is usually as large or larger. The real moments on plutonium, and their order, may be quite different, or they may vanish. With five 5f electrons plutonium's real moment is about 1 μB at most, and with six it is zero, so a larger spin here doesn't mean a larger real moment.", "Plutonium has no stable isotope, so this crystal is radioactive.", "The formation energy isn't corrected for spin–orbit coupling.", "In our tests on NpO₂ and PuO₂, the gap in r²SCAN+U was 0.9 to 1.4 eV too narrow (against the measured gaps in McCleskey et al., J. Appl. Phys. 113, 013515, 2013).", "r²SCAN+U can choose the wrong magnetic order, or give one to a crystal that really has none."], "caution": "Some of these results are doubtful; see the notes after them.", "structure": {"cell": {"a": 8.353, "b": 8.803, "c": 9.076, "alpha": 63.52, "beta": 63.89, "gamma": 62.49}, "sites": [["Cs", "1a", 0, 0, 0], ["In", "1a", 0.1848, 0.1827, 0.4234], ["In", "1a", 0.6944, 0.7033, 0.8713], ["Pu", "1a", 0.5036, 0.5211, 0.445], ["I", "1a", 0.1465, 0.7343, 0.6751], ["I", "1a", 0.3253, 0.5411, 0.1917], ["I", "1a", 0.4306, 0.1581, 0.6612], ["I", "1a", 0.537, 0.8989, 0.1938], ["I", "1a", 0.7595, 0.4268, 0.6628], ["I", "1a", 0.8861, 0.3677, 0.1797]], "relaxed_in": "r²SCAN+U (U = 1 eV on Pu)", "before_relaxation": {"source": "a calculated one from the Alexandria database", "space_group": "R3", "cell": {"a": 8.694, "c": 23.532}, "sites": [["Cs", "3a", 0, 0, 0], ["In", "3a", 0, 0, 0.1938], ["In", "3a", 0, 0, 0.7099], ["Pu", "3a", 0, 0, 0.5188], ["I", "9b", 0.0417, 0.3619, 0.1128], ["I", "9b", 0.0862, 0.7212, 0.2707]]}}, "values": {"formation_energy_eV_per_atom": -1.149, "energy_above_hull_meV_per_atom": 35, "band_gap_eV": 0.91, "gap_is_direct": false, "least_direct_gap_eV": 0.94, "density_g_per_cm3": 4.49, "volume_Å3_per_atom": 50.62, "magnetic_order": "ferromagnetic", "kind_of_order_is_decided_in_this_method": false, "net_moment_μB_per_formula_unit": 5.0, "band_gap_with_spin_orbit_eV": 1.06, "dimensions_of_bonding": 3, "is_polar": true, "nearest_neighbours_Å": {"Pu–I": 3.1, "In–I": 3.33, "Cs–I": 3.81}, "neighbours": {"Cs": "6 I at 3.81 to 4.00 Å [CsI₆ octahedron, angles 77 to 115°]", "In1": "6 I at 3.33 to 3.66 Å [InI₆ octahedron, angles 74 to 104°]", "In2": "6 I at 3.37 to 3.64 Å [InI₆ octahedron, angles 74 to 108°]", "Pu": "6 I at 3.10 to 3.16 Å [PuI₆ octahedron, angles 83 to 100°]", "I1, I2, I3, I4, I5 and I6": "1 Pu at 3.10 to 3.16 Å, 2 In at 3.33 to 3.66 Å and 1 Cs at 3.81 to 4.00 Å"}, "lowest_mixture_of_other_formulas": [{"formula": "InI", "space_group": "Cmcm", "share_of_atoms": 0.4, "formation_energy_eV_per_atom": -0.543, "structure_is_from": "the Materials Project"}, {"formula": "Cs2PuI5", "space_group": "Pnma", "share_of_atoms": 0.4, "formation_energy_eV_per_atom": -1.673, "structure_is_from": "Alexandria"}, {"formula": "PuI3", "space_group": "R-3", "share_of_atoms": 0.2, "formation_energy_eV_per_atom": -1.49, "structure_is_from": "Alexandria"}], "energy_above_that_mixture_meV_per_atom": 35}, "notes_on_the_results": {"notes": ["Another state ties with parallel spins, which are shown by convention.", "The crystal's relaxation began in space group R3 with 10 atoms in the primitive cell, and didn't keep that symmetry.", "Through its 6 I, In1 shares edges with 3 Pu, and corners with 6 In (In–I–In 115 to 151°). Through its 6 I, In2 shares a face with 1 Pu, and corners with 6 In (In–I–In 115 to 151°) and 3 Pu. Through its 6 I, Pu shares a face with 1 In, edges with 3 In, and corners with 3 In. That count leaves out Cs.", "The magnetic order is undecided, since the lowest states are too close to rank with confidence. The spins lie 8.4 Å or more apart and hardly couple, so they would be paramagnetic at all but the lowest temperatures.", "Occupations of the f shells' natural orbitals, out of 1 for each spin, with U = 1 eV on Pu: Pu, majority 1.00 × 4, 0.99, 0.09, 0.08 and minority 0.04 × 2, 0.03, 0.01 × 3, 0.00. These 5f orbitals are found without spin–orbit coupling, which would mix them, so the real states are combinations of them.", "The electrons with a U may settle in several states, and this is the lowest that a search found in this cell. The orbitals with a U have less symmetry than the starting structure, and the atoms were free to follow. An order of f orbitals can distort a crystal far more here than it really does.", "The band gap is indirect, from Γ to the zone-boundary point k = (0.5, 0.5, 0.5). Both edges of the gap belong to the majority spin. The least direct gap within one spin lies at Γ. Here k is in the reciprocal axes of the conventional cell."]}, "run_times": {"relaxation_and_ground_state": ["The learned potential PET-OMat, first guess at the structure, which DFT may not use (10 atoms): 12 s on 4 vCPUs (AMD EPYC).", "r²SCAN+U single point, 7 runs (10 atoms, spin-polarised): from 76 s (12 k-points, light settings) to 23 min (3×3×3 k-mesh) on 4 vCPUs (Intel Xeon), summing to 38 min.", "r²SCAN+U single point, 15 runs (spin-polarised): from 28 s (10 atoms, 36 k-points, light settings) to 4.1 min (10 atoms, 96 k-points) on 16 vCPUs, summing to 17 min.", "r²SCAN+U search for the lowest filling of the orbitals, 3 runs (10 atoms, spin-polarised, light settings): from 2.2 min to 12 min (both of those: 8 k-points) on 4 vCPUs (Intel Xeon), summing to 21 min.", "r²SCAN+U relaxation, stopped by an error (10 atoms, 25 k-points, spin-polarised, 30 steps): 44 min on 16 vCPUs (Intel Xeon).", "r²SCAN+U relaxation, 6 runs (spin-polarised): from 5.0 min (10 atoms, 3×3×3 k-mesh, 2 steps) to 1.7 h (10 atoms, 48 k-points, 27 steps) on 16 vCPUs (Intel Xeon), summing to 2.8 h.", "r²SCAN+U single point with band energies, 3 runs (10 atoms, spin-polarised): from 84 s (3×3×3 k-mesh, bands at 17 k-points) to 4.6 min (80 k-points, bands at 155 k-points) on 16 vCPUs (Intel Xeon), summing to 8.7 min.", "r²SCAN+U+SOC single point with band energies (10 atoms, 3×3×3 k-mesh, bands at 17 k-points): 9.5 min on 16 vCPUs (AMD EPYC).", "r²SCAN+U+SOC single point with band energies (10 atoms, 3×3×3 k-mesh, with a search for the band edges over many further k-points): 39 min on 32 vCPUs (Intel Xeon).", "Together these used 90 vCPU-hours."]}}